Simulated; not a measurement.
{"formula": "HfV3B4", "space_group": "Pmm2", "property": "relaxed structure and formation energy", "method": {"name": "r²SCAN", "program": "dft", "known_error": "On alloys and other crystals with few anions or none in our tests, it missed measured formation enthalpies by 0.05 eV per atom and volumes by 1.5% on average. Its competing phases and elements may have used any of our builds. Put on one zero, their energies agreed within 0.13 meV per atom in nine of ten, but about one magnetic run in fifty ended in another state."}, "notes": ["The values with spin–orbit coupling rest on a further run, with no atom moved. All the others leave it out.", "The hull is built from a list of measured and predicted phases of these elements, in the same method. Most of those were relaxed by a learned potential and then loosely by DFT, which in a few left the potential's cell as it was.", "In our tests the cohesive energies of 22 transition metals missed by 0.4 eV per atom on average, and a compound carries its elements' errors in proportion.", "The states at the Fermi level are averaged over about 0.1 eV.", "A label such as V1 counts that element's sites, in the structure's order.", "The formation energy is relative to hcp Hf, bcc V and α-rhombohedral B.", "Our list of phases has no other structure of this formula, so none was compared."], "values": {"formation_energy_eV_per_atom": -0.818, "energy_above_hull_meV_per_atom": 80, "cohesive_energy_eV_per_atom": 6.46, "band_gap_eV": 0.0, "states_at_fermi_level_per_eV_per_atom": 0.29, "unenhanced_sommerfeld_coefficient_mJ_per_K2_per_mol_of_atoms": 0.69, "density_g_per_cm3": 7.8, "volume_Å3_per_atom": 9.97, "magnetic_order": "none", "formation_energy_with_spin_orbit_eV_per_atom": -0.82, "band_gap_with_spin_orbit_eV": 0.0, "states_at_fermi_level_with_spin_orbit_per_eV_per_atom": 0.29, "dimensions_of_bonding": 3, "is_polar": true, "nearest_neighbours_Å": {"B–B": 1.77, "V–B": 2.23, "Hf–B": 2.4}, "neighbours": {"Hf": "7 B (4 at 2.40, 2 at 2.48 and 1 at 2.52 Å), 6 V (4 at 2.87 and 2 at 3.01 Å) and 4 Hf (2 at 3.02 and 2 at 3.13 Å)", "V1": "7 B (4 at 2.27, 2 at 2.28 and 1 at 2.33 Å) and 10 V at 2.73 to 3.13 Å", "V2": "7 B (2 at 2.23, 4 at 2.28 and 1 at 2.32 Å), 8 V (4 at 2.73, 2 at 3.02 and 2 at 3.13 Å) and 2 Hf at 3.01 Å", "V3": "7 B (6 at 2.27 and 1 at 2.89 Å), 6 V (2 at 2.76, 2 at 3.02 and 2 at 3.13 Å) and 4 Hf at 2.87 Å", "B1": "2 B at 1.81 Å (113° apart), 6 V (4 at 2.27 and 2 at 2.28 Å) and 1 Hf at 2.52 Å", "B2": "2 B at 1.77 Å (117° apart), 5 V (4 at 2.28 and 1 at 2.33 Å) and 2 Hf at 2.48 Å", "B3": "2 B at 1.81 Å (113° apart) and 7 V (6 at 2.27 and 1 at 2.32 Å)", "B4": "2 B at 1.77 Å (117° apart), 3 V (2 at 2.23 and 1 at 2.89 Å) and 4 Hf at 2.40 Å"}, "lowest_mixture_of_other_formulas": [{"formula": "V3B2", "space_group": "P4/mbm", "share_of_atoms": 0.625, "formation_energy_eV_per_atom": -0.796, "structure_is_from": "the Materials Project"}, {"formula": "HfB2", "space_group": "P6/mmm", "share_of_atoms": 0.375, "formation_energy_eV_per_atom": -1.07, "structure_is_from": "the Materials Project"}], "energy_above_that_mixture_meV_per_atom": 80}, "structure": {"cell": {"a": 3.023, "b": 3.127, "c": 8.438}, "sites": [["Hf", "1a", 0, 0, 0], ["V", "1b", 0, 0.5, 0.5042], ["V", "1c", 0.5, 0, 0.3078], ["V", "1d", 0.5, 0.5, 0.7774], ["B", "1a", 0, 0, 0.7013], ["B", "1b", 0, 0.5, 0.2286], ["B", "1c", 0.5, 0, 0.5832], ["B", "1d", 0.5, 0.5, 0.1197]], "relaxed_in": "r²SCAN", "before_relaxation": {"source": "a guess, made by putting other elements into a known structure and scaling its cell", "space_group": "Pmm2", "cell": {"a": 3.005, "b": 3.146, "c": 8.339}, "sites": [["Hf", "1a", 0, 0, 0], ["V", "1b", 0, 0.5, 0.4997], ["V", "1c", 0.5, 0, 0.2878], ["V", "1d", 0.5, 0.5, 0.7941], ["B", "1a", 0, 0, 0.7066], ["B", "1b", 0, 0.5, 0.2001], ["B", "1c", 0.5, 0, 0.5874], ["B", "1d", 0.5, 0.5, 0.084]]}}, "notes_on_the_results": {"notes": ["DFT reaches this structure both by itself and after a learned potential has taken the relaxation's first steps. No distortion of lower symmetry was looked for, except any that an order of spins or orbitals brings, so the crystal may be unstable against one.", "No lower state came from starting with parallel spins."]}, "run_times": {"relaxation_and_ground_state": ["The learned potential PET-OMat, first guess at the structure, which DFT may not use (8 atoms): 9 s on 4 vCPUs (AMD EPYC).", "r²SCAN single point, 6 runs (8 atoms): from 11 s (120 k-points, spin-polarised) to 28 s (1,056 k-points) on 4 vCPUs (AMD EPYC), summing to 96 s.", "r²SCAN relaxation, 2 runs (8 atoms): 13 s (1,056 k-points, 4 steps) and 15 s (432 k-points, 6 steps) on 16 vCPUs (AMD EPYC).", "r²SCAN relaxation (8 atoms, 196 k-points, 6 steps): 16 s on 4 vCPUs (AMD EPYC).", "r²SCAN single point with band energies (8 atoms, 616 k-points, bands at 455 k-points): 10 s on 16 vCPUs (AMD EPYC).", "r²SCAN single point with density of states (8 atoms, 324 k-points, 2,592-point k-mesh for the density of states): 10 s on 16 vCPUs (AMD EPYC).", "r²SCAN+SOC single point with density of states (8 atoms, 324 k-points, 2,592-point k-mesh for the density of states): 22 s on 16 vCPUs (AMD EPYC).", "Together these used 27 vCPU-minutes."]}}